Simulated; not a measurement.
{"formula": "Ba6N3H2I", "space_group": "P-3m1", "property": "refractive index and optical absorption", "method": {"name": "r²SCAN+rVV10 by independent particles, moved to HSE06's gap, without excitons, local fields, phonons or spin–orbit coupling", "program": "dft", "known_error": "In our tests on 54 crystals with direct gaps over 1.2 eV, it missed the refractive index measured below the gap by 3% on average, while Abbe numbers were about a quarter too high, and absorption near the edge was often only half the measured."}, "notes": ["If p, d or f levels of I form a band edge, spin–orbit coupling mixes them, which can brighten a weak or forbidden transition, though not one that parity forbids, and can shrink the spread between polarisations.", "The onsets share the error of HSE06's gap. In our tests on 150 semiconductors to which it gave 1 to 4 eV, HSE06 missed the measured gap by 0.3 eV on average, and was up to about 1 eV too narrow in ionic ones.", "The remaining notes are on the crystal's structure and ground state.", "The gap in r²SCAN+rVV10 is typically 20 to 30% too narrow, by our tests."], "caution": "Some of these results are doubtful; see the notes after them.", "structure": {"cell": {"a": 4.056, "c": 21.941}, "sites": [["Ba", "2c", 0, 0, 0.2401], ["Ba", "2d", "1/3", "2/3", 0.0675], ["Ba", "2d", "1/3", "2/3", 0.6252], ["N", "1a", 0, 0, 0], ["N", "2d", "1/3", "2/3", 0.3079], ["H", "2d", "1/3", "2/3", 0.8461], ["I", "1b", 0, 0, 0.5]], "relaxed_in": "r²SCAN+rVV10", "starting_structure": "a calculated one, made by putting other elements into a structure from the Materials Project or the Crystallography Open Database and relaxing it with the learned potential PET-OMat"}, "values": {"refractive_index_at_long_wavelengths": 2.37, "electronic_permittivity": 5.6, "refractive_index_at_589_nm": 2.66, "refractive_index_at_589_nm_by_polarisation": {"across c": 2.65, "along c": 2.68}, "birefringence_at_long_wavelengths": 0.011, "birefringence_at_589_nm": 0.033, "abbe_number": null, "onset_of_direct_absorption_at_1_per_μm_eV": 2.25, "onset_above_band_gap_eV": 0.29, "onset_of_direct_absorption_at_10_per_μm_eV": 2.86, "direct_absorption_at_589_nm_per_μm": 0.15, "efficiency_of_an_ideal_solar_cell_0.5_μm_thick_by_direct_absorption_percent": 15.4}, "ground_state": {"method": "r²SCAN+rVV10", "program": "dft", "energy_above_hull_meV_per_atom": 19, "magnetic_order": "none"}, "notes_on_the_results": {"notes": ["Every transition is moved up by 0.68 eV, which makes the least direct gap 1.96 eV, as in HSE06. That is also its band gap.", "The transition across r²SCAN+rVV10's least direct gap, at M, is forbidden or nearly so: its Kane energy 2|p|²/m is under 0.01 eV. No transition at that point up to 3.0 eV higher has a mean Kane energy of 1 eV.", "Some polarisation reaches 1 per μm at 2.21 eV, and at 2.31 eV all of them do, a spread of 0.10 eV. By axis, it is first reached at 2.31 eV across c and 2.21 eV along c.", "Up to 9 eV, the mean ε₂, smoothed by 0.1 eV, has peaks of 6.8 at 3.3 eV, 5.4 at 4.4 eV and 5.0 at 7.6 eV.", "Light of 589 nm lies above the direct gap, so the index there is the real part of a complex one, which we haven't tested and which can change fast with the wavelength. The mean index rises by 0.3326 from 656 to 486 nm, for an Abbe number of 5.0, which doesn't count, since the crystal absorbs at or near those wavelengths.", "Sunlight (AM1.5G) offers 15.5 mA/cm² above the band gap of 1.96 eV, of which a film 500 nm thick on a mirror, with no reflection at its front, absorbs 10.1. With only the radiative loss of a perfect absorber with that gap, a film's efficiency would be 15.4%."]}, "run_times": {"this_property": ["HSE06 single point with band energies (12 atoms, 98 k-points, bands at 4 k-points): 61 s on 16 vCPUs (Intel Xeon).", "r²SCAN+rVV10 single point with independent-particle optics (12 atoms, 98 k-points, 134 bands, k·p interpolation between the k-points): 53 s on 4 vCPUs (Intel Xeon).", "r²SCAN+rVV10 single point with independent-particle optics (12 atoms, 98 k-points, 1 k-point for the optics, 49 empty bands): 33 s on 4 vCPUs (Intel Xeon).", "Together these used 22 vCPU-minutes."]}}